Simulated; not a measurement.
{"formula": "C12H14BiBr5N2", "space_group": "P2_1/c", "property": "refractive index and optical absorption", "method": {"name": "r²SCAN+rVV10 by independent particles, moved to HSE06's gap, without excitons, local fields, phonons or spin–orbit coupling", "program": "dft", "known_error": "In our tests on 54 crystals with direct gaps over 1.2 eV, it missed the refractive index measured below the gap by 3% on average, while Abbe numbers were about a quarter too high, and absorption near the edge was often only half the measured."}, "notes": ["Local fields would lower the index and the absorption most for light polarised perpendicular to its chains. If p, d or f levels of Bi form a band edge, spin–orbit coupling mixes them, which can brighten a weak or forbidden transition, though not one that parity forbids, and can shrink the spread between polarisations.", "The onsets share the error of HSE06's gap. In our tests on 56 compounds of Tl, Pb or Bi, HSE06 without spin–orbit coupling missed the measured gap by 0.5 eV on average, and was usually too wide.", "Coordinates of k are in the reciprocal axes of the conventional cell.", "The remaining notes are on the crystal's structure and ground state.", "Without spin–orbit coupling, the gap in r²SCAN+rVV10 of a compound of Pb, Bi or Po can be far wider than the real one, as it is in PbTe and Bi₂Te₃.", "With spin–orbit coupling a gap in r²SCAN+rVV10 is usually too narrow, so it needn't be nearer the real one than the gap without."], "caution": "Some of these results are doubtful; see the notes after them.", "values": {"refractive_index_at_long_wavelengths": 2.0, "electronic_permittivity": 3.99, "refractive_index_at_589_nm": 2.18, "refractive_index_at_589_nm_by_polarisation": {"at 24° from c": 1.96, "along b": 2.22, "at 12° from a": 2.34}, "birefringence_at_long_wavelengths": 0.224, "birefringence_at_589_nm": 0.373, "abbe_number": null, "onset_of_direct_absorption_at_1_per_μm_eV": 2.49, "onset_above_band_gap_eV": 0.28, "onset_of_direct_absorption_at_10_per_μm_eV": 2.54, "direct_absorption_at_589_nm_per_μm": 0, "efficiency_of_an_ideal_solar_cell_0.5_μm_thick_by_direct_absorption_percent": 12.5}, "structure": {"cell": {"a": 5.808, "b": 16.461, "c": 10.054, "beta": 101.89}, "sites": [["N", "4e", 0.4775, 0.2053, 0.4075], ["H", "4e", 0.2242, 0.2219, 0.5223], ["H", "4e", 0.2269, 0.0783, 0.5913], ["H", "4e", 0.2525, 0.5358, 0.1541], ["H", "4e", 0.2763, 0.6804, 0.2099], ["H", "4e", 0.2946, 0.1962, 0.805], ["H", "4e", 0.3917, 0.6933, 0.6791], ["H", "4e", 0.4811, 0.1723, 0.9632], ["Bi", "2a", 0, 0, 0], ["C", "4e", 0.3364, 0.1772, 0.4879], ["C", "4e", 0.3412, 0.0969, 0.5243], ["C", "4e", 0.371, 0.5732, 0.1102], ["C", "4e", 0.3814, 0.6545, 0.1432], ["C", "4e", 0.4651, 0.2083, 0.8711], ["C", "4e", 0.4926, 0.0427, 0.4779], ["Br", "2b", 0.5, 0, 0], ["Br", "4e", 0.0343, 0.1551, 0.1305], ["Br", "4e", 0.079, 0.5813, 0.7539]], "relaxed_in": "r²SCAN+rVV10", "starting_structure": "a measured one from the Crystallography Open Database"}, "ground_state": {"method": "r²SCAN+rVV10", "program": "dft", "energy_above_hull_meV_per_atom": 163, "magnetic_order": "none"}, "notes_on_the_results": {"notes": ["Every transition is moved up by 0.53 eV, which makes the least direct gap 2.21 eV, as in HSE06. That is also its band gap.", "The transition across r²SCAN+rVV10's least direct gap, at the zone-boundary point k = (0.5, 0, 0), is forbidden or nearly so: its Kane energy 2|p|²/m is under 0.01 eV. The first transition at that point whose mean Kane energy is 1 eV or more lies 0.30 eV higher.", "Some polarisation reaches 1 per μm at 2.48 eV, and at 2.70 eV all of them do, a spread of 0.21 eV. The first polarisation lies along a and the last perpendicular to the ab plane, 88° apart.", "Up to 9 eV, the mean ε₂, smoothed by 0.1 eV, has peaks of 1.9 at 2.6 eV, 5.3 at 4.3 eV and 5.1 at 5.9 eV.", "The mean index rises by 0.5566 from 656 to 486 nm, for an Abbe number of 2.1, which doesn't count, since the crystal absorbs at or near those wavelengths.", "Sunlight (AM1.5G) offers 10.4 mA/cm² above the band gap of 2.21 eV, of which a film 500 nm thick on a mirror, with no reflection at its front, absorbs 7.1. With only the radiative loss of a perfect absorber with that gap, a film's efficiency would be 12.5%.", "Spin–orbit coupling, which is left out, narrows the least direct gap by 0.43 eV, and may move the onsets by as much. The absorption at 589 nm could then be much stronger. A solar cell's efficiency could be far from this one."]}, "run_times": {"this_property": ["HSE06 single point with band energies (68 atoms, 6 k-points, bands at 6 k-points): 43 s on 32 vCPUs (AMD EPYC).", "r²SCAN+rVV10 single point with independent-particle optics (68 atoms, 20 k-points, 323 bands, k·p interpolation between the k-points): 2.0 min on 16 vCPUs (AMD EPYC).", "r²SCAN+rVV10 single point with independent-particle optics (68 atoms, 20 k-points, 1 k-point for the optics, 95 empty bands): 48 s on 16 vCPUs (AMD EPYC).", "Together these used 67 vCPU-minutes."]}}